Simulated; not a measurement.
{"formula": "Ta3NbV8", "space_group": "P3m1", "property": "relaxed structure and formation energy", "method": {"name": "r²SCAN", "program": "dft", "known_error": "On alloys and other crystals with few anions or none in our tests, it missed measured formation enthalpies by 0.05 eV per atom and volumes by 1.5% on average. Its competing phases and elements may have used any of our builds. Put on one zero, their energies agreed within 0.13 meV per atom in nine of ten, but about one magnetic run in fifty ended in another state."}, "notes": ["A learned potential took the relaxation's first steps, and DFT finished it. No distortion of lower symmetry was looked for, except any that an order of spins or orbitals brings, so the crystal may be unstable against one.", "The values with spin–orbit coupling rest on a further run, with no atom moved. All the others leave it out.", "The hull is built from a list of measured and predicted phases of these elements, in the same method. Most of those were relaxed by a learned potential and then loosely by DFT, which in a few left the potential's cell as it was.", "In our tests the cohesive energies of 22 transition metals missed by 0.4 eV per atom on average, and a compound carries its elements' errors in proportion.", "The states at the Fermi level are averaged over about 0.1 eV.", "A label such as Ta1 counts that element's sites, in the structure's order.", "The formation energy is relative to bcc Ta, bcc Nb and bcc V.", "Our list of phases has no other structure of this formula, so none was compared."], "structure": {"cell": {"a": 5.071, "c": 8.056}, "sites": [["Ta", "1a", 0, 0, 0], ["Ta", "1a", 0, 0, 0.3752], ["Ta", "1b", "1/3", "2/3", 0.4984], ["Nb", "1b", "1/3", "2/3", 0.8758], ["V", "1c", "2/3", "1/3", 0.437], ["V", "1c", "2/3", "1/3", 0.9371], ["V", "3d", 0.4971, 0.5029, 0.1877], ["V", "3d", 0.8364, 0.1636, 0.6866]], "relaxed_in": "r²SCAN", "before_relaxation": {"source": "a calculated one from the Open Quantum Materials Database", "space_group": "P3m1", "cell": {"a": 5.065, "c": 8.095}, "sites": [["Ta", "1a", 0, 0, 0], ["Ta", "1a", 0, 0, 0.3746], ["Ta", "1b", "1/3", "2/3", 0.4983], ["Nb", "1b", "1/3", "2/3", 0.8753], ["V", "1c", "2/3", "1/3", 0.4368], ["V", "1c", "2/3", "1/3", 0.9369], ["V", "3d", 0.4971, 0.5029, 0.1875], ["V", "3d", 0.8363, 0.1637, 0.6862]]}}, "values": {"formation_energy_eV_per_atom": -0.118, "energy_above_hull_meV_per_atom": 0, "cohesive_energy_eV_per_atom": 5.76, "band_gap_eV": 0.0, "states_at_fermi_level_per_eV_per_atom": 0.8, "unenhanced_sommerfeld_coefficient_mJ_per_K2_per_mol_of_atoms": 1.88, "density_g_per_cm3": 9.66, "volume_Å3_per_atom": 14.95, "magnetic_order": "none", "formation_energy_with_spin_orbit_eV_per_atom": -0.12, "band_gap_with_spin_orbit_eV": 0.0, "states_at_fermi_level_with_spin_orbit_per_eV_per_atom": 0.81, "dimensions_of_bonding": 3, "is_polar": true, "nearest_neighbours_Å": {"V–V": 2.49, "Ta–V": 2.89, "Nb–V": 2.9}, "neighbours": {"Ta1": "12 V (3 at 2.91, 6 at 2.95 and 3 at 2.97 Å), 1 Ta at 3.02 Å and 3 Nb at 3.09 Å", "Ta2": "12 V (3 at 2.89, 6 at 2.95 and 3 at 2.97 Å) and 4 Ta (1 at 3.02 and 3 at 3.09 Å)", "Ta3": "12 V (3 at 2.89, 6 at 2.95 and 3 at 2.97 Å), 1 Nb at 3.04 Å and 3 Ta at 3.09 Å", "Nb": "12 V (3 at 2.90, 6 at 2.96 and 3 at 2.97 Å) and 4 Ta (1 at 3.04 and 3 at 3.09 Å)", "V1": "6 V at 2.50 Å and 6 Ta at 2.97 Å [icosahedron]", "V2": "6 V at 2.51 Å, 3 Nb at 2.97 Å and 3 Ta at 2.97 Å [icosahedron]", "V3": "6 V at 2.49 to 2.58 Å, 5 Ta (1 at 2.89 and 4 at 2.95 Å) and 1 Nb at 2.90 Å [icosahedron]", "V4": "6 V at 2.49 to 2.58 Å, 4 Ta (1 at 2.89, 1 at 2.91 and 2 at 2.95 Å) and 2 Nb at 2.96 Å [icosahedron]"}, "lowest_mixture_of_other_formulas": [{"formula": "TaV2", "space_group": "P6_3/mmc", "share_of_atoms": 0.667, "formation_energy_eV_per_atom": -0.136, "structure_is_by_analogy": true}, {"formula": "TaNb3V8", "space_group": "P3m1", "share_of_atoms": 0.333, "formation_energy_eV_per_atom": -0.081, "structure_is_from": "OQMD"}], "energy_above_that_mixture_meV_per_atom": 0}, "notes_on_the_results": {"notes": ["The TaV₂ in the mixture lies 15 meV per atom below a measured form, which is in space group Fd-3m (COD 1527465).", "The relaxed crystal is itself among the listed phases, one from OQMD.", "No lower state came from starting with parallel or opposed spins."]}, "run_times": {"relaxation_and_ground_state": ["The learned potential PET-OMat, first guess at the structure, which DFT may not use (12 atoms): 7 s on 4 vCPUs (Intel Xeon).", "r²SCAN single point, 17 runs (12 atoms): from 16 s (240 k-points, light settings) to 38 s (240 k-points, spin-polarised, light settings) on 4 vCPUs (AMD EPYC), summing to 8.8 min.", "r²SCAN single point, 5 runs (spin-polarised, light settings): from 19 s (12 atoms, 240 k-points) to 53 s (24 atoms, 144 k-points) on 16 vCPUs (AMD EPYC), summing to 2.4 min.", "r²SCAN relaxation (12 atoms, 288 k-points, 5 steps): 15 s on 16 vCPUs (AMD EPYC).", "r²SCAN single point with band energies (12 atoms, 288 k-points, bands at 173 k-points): 19 s on 16 vCPUs (AMD EPYC).", "r²SCAN single point with density of states (12 atoms, 144 k-points, 1,152-point k-mesh for the density of states): 12 s on 16 vCPUs (AMD EPYC).", "r²SCAN+SOC single point with density of states (12 atoms, 144 k-points, 1,152-point k-mesh for the density of states): 42 s on 16 vCPUs (AMD EPYC).", "Together these used 98 vCPU-minutes."]}}